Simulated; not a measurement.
{"formula": "Fe4NiPd2Pt2", "space_group": "C2/m", "property": "band gap", "method": {"name": "HSE06, without phonons or spin–orbit coupling", "program": "dft", "known_error": "In our tests HSE06 closed several narrow gaps, of up to 0.3 eV, and an optical one of 0.75 eV. A zero can also be false where the real crystal has a lower symmetry."}, "notes": ["The remaining notes are on the crystal's structure and ground state.", "r²SCAN puts the magnetic metals Cr, Fe and Co too low in energy beside many of their compounds, so one that has been made can seem unstable, most of all where that element is among its competing phases.", "r²SCAN can give a metal moments that are too large, or that the real one lacks, and can choose the wrong order."], "values": {"band_gap_eV": 0.0}, "structure": {"cell": {"a": 11.538, "b": 3.6, "c": 6.17, "beta": 108.66}, "sites": [["Fe", "4i", 0.2221, 0, 0.3309], ["Fe", "4i", 0.4461, 0, 0.679], ["Ni", "2a", 0, 0, 0], ["Pd", "4i", 0.3386, 0, 0.9899], ["Pt", "4i", 0.1106, 0, 0.6558]], "relaxed_in": "r²SCAN", "starting_structure": "a calculated one from the Alexandria database"}, "ground_state": {"method": "r²SCAN", "program": "dft", "energy_above_hull_meV_per_atom": 65, "band_gap_eV": 0.0, "band_gap_with_spin_orbit_eV": 0.0, "magnetic_order": "ferromagnetic"}, "notes_on_the_results": {"notes": ["Neither spin has a gap at the Fermi level in HSE06."]}, "run_times": {"this_property": ["HSE06 single point with band energies (9 atoms, 135 k-points, bands at 13 k-points, spin-polarised): 90 s on 16 vCPUs (AMD EPYC).", "HSE06 single point (9 atoms, 135 k-points, spin-polarised): 56 s on 16 vCPUs (AMD EPYC).", "Together these used 39 vCPU-minutes."]}}